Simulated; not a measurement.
{"formula": "Co2NiPtAl4", "space_group": "R-3m", "property": "electric field gradients and quadrupole couplings", "method": {"name": "r²SCAN", "program": "our DFT code", "known_error": "These runs use our DFT code's usual PAW data, as the ground state did."}, "notes": ["The gradients are for atoms at rest. Vzz is the tensor's principal value of largest size. A coupling is the size of eQVzz/h, for the isotope's tabulated quadrupole moment Q (Stone, IAEA, INDC(NDS)-0833, 2021). A site's number counts its element's sites in the structure's order.", "Spin–orbit coupling is left out, which can move the gradients at and beside Pt. In our tests it moved some heavy elements' by next to nothing, and Bi's in Bi₂Se₃ by over half.", "We haven't compared a gradient at Pt with measurement, so the known error doesn't cover it.", "The gradients are those of the magnetic state, whose order, uneven filling of the orbitals or slight distortion can give a site a gradient or an asymmetry that the structure's symmetry forbids. Where it makes a site's atoms differ, the largest is given. An NQR line leaves out the hyperfine field of that order, which would split it.", "The remaining notes are on the crystal's structure and ground state.", "r²SCAN puts the magnetic metals Cr, Fe and Co too low in energy beside many of their compounds, so one that has been made can seem unstable, most of all where that element is among its competing phases.", "r²SCAN can give a metal moments that are too large, or that the real one lacks, and can choose the wrong order."], "caution": "Some of these results are doubtful; see the notes after them.", "values": {"sites": {"Co": {"Vzz_1e21_V_per_m2": 0.0}, "Ni": {"Vzz_1e21_V_per_m2": -0.44, "asymmetry": 0.0, "isotope": "61Ni", "quadrupole_coupling_size_MHz": 1.72, "highest_NQR_line_MHz": 0.858}, "Pt": {"Vzz_1e21_V_per_m2": 2.35, "asymmetry": 0.0, "Vzz_axis": "along c (towards a neighbouring Al)"}, "Al1": {"Vzz_1e21_V_per_m2": 0.3, "asymmetry": 0.0, "isotope": "27Al", "quadrupole_coupling_size_MHz": 1.08, "highest_NQR_line_MHz": 0.324}, "Al2": {"Vzz_1e21_V_per_m2": -0.23, "asymmetry": 0.0, "isotope": "27Al", "quadrupole_coupling_size_MHz": 0.814, "highest_NQR_line_MHz": 0.244}}}, "structure": {"cell": {"a": 4.124, "c": 20.251}, "sites": [["Co", "6c", 0, 0, 0.2508], ["Ni", "3a", 0, 0, 0], ["Pt", "3b", 0, 0, 0.5], ["Al", "6c", 0, 0, 0.1212], ["Al", "6c", 0, 0, 0.3721]], "relaxed_in": "r²SCAN", "starting_structure": "a calculated one from the Alexandria database"}, "ground_state": {"method": "r²SCAN", "program": "our DFT code", "energy_above_hull_meV_per_atom": 7, "magnetic_order": "ferromagnetic"}, "notes_on_the_results": {"notes": ["At Pt, a coarser mesh of k-points changes the gradient by 8%.", "By Löwdin's projections in our DFT code, Pt's d orbitals hold 9.03 electrons, and dxy + dx²−y² − (dxz + dyz)/2 − dz² is 0.00, with z along the axis of Vzz. These counts move charge from anions to cations, so they compare only between sites with like neighbours, and to about 0.03 electron. A positive imbalance makes Vzz more positive, but uneven p orbitals, which aren't counted, often outweigh it.", "At Co, Vzz is under 0.005 in size, and is counted as zero.", "The gradient at Pt is what is left of large parts that cancel.", "The gradient at Ni is less sure than the known error says. In our repeats of gradients over 0.3 × 10²¹ V/m² that passed our other checks, our DFT code's and VASP's sizes differed by over a quarter at 17 of 48 sites of Ni, against 4% of the sites of most other elements.", "At Ni, Al1 and Al2, a coarser mesh of k-points may change the gradient by up to a quarter, or by 0.04 × 10²¹ V/m² where it is small."]}, "run_times": {"this_property": ["Our DFT code, r²SCAN single point with electric field gradients (8 atoms, 4,000 k-points, spin-polarised): 70 s on 16 vCPUs (Intel Xeon).", "Our DFT code, r²SCAN single point with electric field gradients on a coarser k-mesh as a check (8 atoms, 2,048 k-points, spin-polarised): 94 s on 4 vCPUs (Intel Xeon).", "Our DFT code, r²SCAN single point (8 atoms, 864 k-points, spin-polarised): 62 s on 4 vCPUs (AMD EPYC).", "Together these used 29 vCPU-minutes."]}}